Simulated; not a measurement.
{"formula": "Y4NiTeSe2", "space_group": "P2/m", "property": "electric field gradients and quadrupole couplings", "method": {"name": "r²SCAN+rVV10", "program": "our DFT code", "known_error": "In our tests on 74 crystals, 83 quadrupole couplings of various elements lay typically 10% from the measured ones, and within 25% four times in five, though small ones can be far off."}, "notes": ["The gradients are for atoms at rest. Vzz is the tensor's principal value of largest size. A coupling is the size of eQVzz/h, for the isotope's tabulated quadrupole moment Q (Stone, IAEA, INDC(NDS)-0833, 2021). A site's number counts its element's sites in the structure's order.", "Spin–orbit coupling is left out, which can move the gradients at and beside Te. In our tests it moved some heavy elements' by next to nothing, and Bi's in Bi₂Se₃ by over half.", "The gradient at Ni is less sure than the known error says. In our repeats of gradients over 0.3 × 10²¹ V/m² that passed our other checks, our DFT code's and VASP's sizes differed by over a quarter at 17 of 48 sites of Ni and 12 of 44 of Ir, against 4% of all others."], "caution": "Some of these results are doubtful; see the notes after them.", "values": {"sites": {"Y1": {"Vzz_1e21_V_per_m2": -2.29, "asymmetry": 0.5}, "Y2": {"Vzz_1e21_V_per_m2": 1.05, "asymmetry": 0.91}, "Ni": {"Vzz_1e21_V_per_m2": -4.23, "asymmetry": 0.73, "Vzz_axis": "at 77° to its shortest bond (to Y)", "isotope": "61Ni", "quadrupole_coupling_size_MHz": 16.6, "highest_NQR_line_MHz": 8.99}, "Te": {"Vzz_1e21_V_per_m2": 3.78, "asymmetry": 0.25}, "Se1": {"Vzz_1e21_V_per_m2": -2.1, "asymmetry": 0.43}, "Se2": {"Vzz_1e21_V_per_m2": 3.71, "asymmetry": 0.63}}}, "structure": {"cell": {"a": 7.206, "b": 4.011, "c": 7.255, "beta": 108.41}, "sites": [["Y", "2m", 0.2528, 0, 0.774], ["Y", "2n", 0.2295, 0.5, 0.2182], ["Ni", "1a", 0, 0, 0], ["Te", "1f", 0, 0.5, 0.5], ["Se", "1e", 0.5, 0.5, 0], ["Se", "1g", 0.5, 0, 0.5]], "relaxed_in": "r²SCAN+rVV10", "starting_structure": "a calculated one from the Alexandria database"}, "ground_state": {"method": "r²SCAN+rVV10", "program": "our DFT code", "energy_above_hull_meV_per_atom": 97, "magnetic_order": "none"}, "notes_on_the_results": {"notes": ["By Löwdin's projections, Ni's d orbitals hold 8.88 electrons, and dxy + dx²−y² − (dxz + dyz)/2 − dz² is +0.03, with z along the axis of Vzz. These counts move charge from anions to cations, so they compare only between sites with like neighbours, and to about 0.03 electron. A positive imbalance makes Vzz more positive, but uneven p orbitals, which aren't counted, often outweigh it.", "At Y1, Y2, Te, Se1 and Se2, a coarser mesh of k-points may change the gradient by up to a quarter, or by 0.04 × 10²¹ V/m² where it is small.", "Where the asymmetry is near 1, Vzz's sign and axis say little."]}, "run_times": {"this_property": ["Our DFT code, r²SCAN+rVV10 single point with electric field gradients, 2 runs (8 atoms): 15 s (972 k-points) and 46 s (1,920 k-points) on 16 vCPUs.", "Our DFT code, r²SCAN+rVV10 single point (8 atoms, 420 k-points): 23 s on 16 vCPUs (Intel Xeon).", "Together these used 22 vCPU-minutes."]}}